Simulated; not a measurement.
{"formula": "Rb2Cu3PdF12", "space_group": "R-3m", "property": "magnetic ground state among collinear orders", "method": {"name": "r²SCAN+U (U = 3 eV on Cu)", "program": "dft", "known_error": "It can choose the wrong order, or give one to a crystal that really has none, and on three antiferromagnets of divalent Cu in our tests, r²SCAN with a U made the strongest coupling 1.3 to 1.9 times the measured one. Its competing phases and elements may have used any of our builds. Put on one zero, their energies agreed within 0.13 meV per atom in nine of ten, but about one magnetic run in fifty ended in another state."}, "notes": ["The moments are spins alone, and a site's is that within a sphere whose radius is about 0.4 of its atom's shortest bond.", "A label such as F1 counts that element's sites, in the structure's order.", "In our tests on five chlorides and bromides, the gap in r²SCAN with a U was up to 1.5 eV too narrow. We have tested no fluoride, whose gap may be several eV too narrow.", "Where Cu is beyond divalent, the gap and the moments can be false: r²SCAN with a U gave both to LaCuO₃, whose films are paramagnetic metals (Wang et al., arXiv:2504.07369, 2025)."], "caution": "Some of these results are doubtful; see the notes after them.", "structure": {"cell": {"a": 6.995, "c": 19.756}, "sites": [["Rb", "6c", 0, 0, 0.3926], ["Cu", "9d", 0.5, 0, 0.5], ["Pd", "3a", 0, 0, 0], ["F", "18h", 0.1325, 0.8675, 0.1891], ["F", "18h", 0.1321, 0.8679, 0.9463]], "relaxed_in": "r²SCAN+U (U = 3 eV on Cu)", "starting_structure": "a calculated one from the Alexandria database"}, "values": {"magnetic_order": "antiferromagnetic", "kind_of_order_is_decided_in_this_method": true, "net_moment_μB_per_formula_unit": 0.0, "site_moments_μB": {"Cu": [0.8, -0.8], "F1": [0.09, -0.09, 0.0]}, "list_of_orders": [{"order": "spins opposed in 2/3 of the Cu–Cu pairs at 3.50 Å, 2/3 at 6.05 Å and 1/3 at 6.89 Å", "energy_meV_per_magnetic_atom": -17.3}, {"order": "spins opposed in 2/3 of the Cu–Cu pairs at 3.50 Å, 2/3 at 6.05 Å and 2/3 at 6.89 Å", "energy_meV_per_magnetic_atom": -17.3}, {"order": "the ground state's order (spins opposed in 2/3 of the Cu–Cu pairs at 3.50 Å, 1/3 at 6.05 Å and 1/3 at 6.89 Å)", "energy_meV_per_magnetic_atom": -17.0}, {"order": "spins opposed in 1/3 of the Cu–Cu pairs at 3.50 Å, 2/3 at 6.05 Å and 2/3 at 6.89 Å", "energy_meV_per_magnetic_atom": -8.8}, {"order": "parallel spins", "energy_meV_per_magnetic_atom": 0}]}, "ground_state": {"method": "r²SCAN+U", "program": "dft", "energy_above_hull_meV_per_atom": 17}, "notes_on_the_results": {"notes": ["By their coarse meshes of k-points, the list's energies can be several meV off.", "Spins are opposed in 2/3 of the Cu–Cu pairs at 3.50 Å. The spins form (110) layers 1.7 Å apart, two up and two down.", "This is the lowest state found from seven collinear starts. The list's distances and energies, per Cu, are from rougher runs with fewer k-points, on the structure relaxed from parallel spins. With the two compared states relaxed and with the full k-points, this state lies 18.0 meV per Cu below parallel spins. The order that is lowest in the list has no final run to set against this one, so the pattern of the opposed spins is in doubt. The list leaves out further states, from 0.0 up.", "In its magnetic order, a distortion shifts atoms by up to 0.03 Å, which is averaged out in the structure that is given.", "The electrons with a U may settle in several states, and this is the lowest that a search found in this cell."]}}